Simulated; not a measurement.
{"formula": "MgNbIrCu", "space_group": "F-43m", "property": "orbital make-up of the electronic states", "method": {"name": "r²SCAN, with Löwdin's projections of the states", "program": "our DFT code", "known_error": "In our tests on 61 crystals, our DFT code and VASP agreed within 0.05 eV on a centre and 1 point on a share nine times in ten, but another choice of orbitals often changes a share by 10 to 60% of itself, and typically moves a centre by 0.1 eV, or by 0.3 for an early metal's d and 0.7 for a metal's p."}, "notes": ["Our DFT code projects the states on free atoms' orbitals, made orthogonal by Löwdin's method, and our own script averages over energy, so counts and shares are approximate.", "A shell's centre is the mean energy of the middle 80% of its filled states, over all its element's atoms, and its marks are the means around their 10% and 90% points. Its count includes its share of the bonds, so a formally empty shell has one too.", "Energies are from the Fermi level, and states are counted down to −12 eV, or −17 for Nb 4d. A shell may have gaps between its marks, so its centre is a mean and needn't be a level. Weight in a distant band can pull a mark far out, and the centre too.", "Densities of states are of both spins, and are converged to about 5%, except beside narrow peaks and in dips. Those at the Fermi level are averaged over about 0.1 eV, so beside a steep edge they take in its tail.", "The rest of the states lies in shells that aren't named, such as most elements' outer s, or in no orbital, as between the atoms. Most metals' empty p shells aren't projected on, so their neighbours' counts and shares take in part of that weight.", "These states are calculated without spin–orbit coupling, which would split Ir 5d."], "caution": "The crystal's structure or ground state is in some doubt; see the notes after the results.", "structure": {"cell": {"a": 6.244}, "sites": [["Mg", "4a", 0, 0, 0], ["Nb", "4b", 0.5, 0.5, 0.5], ["Ir", "4c", 0.25, 0.25, 0.25], ["Cu", "4d", 0.75, 0.75, 0.75]], "relaxed_in": "r²SCAN", "starting_structure": "a calculated one from the Alexandria database"}, "values": {"filled_shells": {"Nb 4d": {"electrons_per_atom": 4.5, "centre_eV": -2.75, "lower_mark_eV": -5.1, "upper_mark_eV": -0.3}, "Ir 5d": {"electrons_per_atom": 8.1, "centre_eV": -3.25, "lower_mark_eV": -4.8, "upper_mark_eV": -1.7}, "Cu 3d": {"electrons_per_atom": 9.7, "centre_eV": -3.23, "lower_mark_eV": -4.2, "upper_mark_eV": -2.1}}, "states_at_the_fermi_level_per_eV_per_atom": 1.26, "mean_states_per_eV_per_atom_in_ranges_from_the_fermi_level": {"−1.5 to 0 eV": 0.52, "−0.3 to 0 eV": 0.8, "0 to 0.3 eV": 0.81, "0 to 1.5 eV": 0.48}, "shares_at_the_fermi_level_percent": {"Nb 4d": 52, "Ir 5d": 18, "Cu 3d": 10, "the rest": 19}, "states_at_the_fermi_level_per_eV_per_atom_of_its_element": {"Nb 4d": 2.62, "Ir 5d": 0.93, "Cu 3d": 0.52}}, "ground_state": {"method": "r²SCAN", "program": "our DFT code", "energy_above_hull_meV_per_atom": 102, "magnetic_order": "ferromagnetic", "kind_of_order_is_decided_in_this_method": false}, "notes_on_the_results": {"notes": ["Within 1.5 eV of the Fermi level the density of states, per eV and atom and averaged over about 0.1 eV, is highest (1.26) at +0.05 eV. It stays above half of that from −0.23 to +0.18 eV. Within 1.5 eV of the Fermi level it is lowest (0.020) at +0.45 eV.", "The remaining notes are on the crystal's structure and ground state.", "The magnetic order is undecided, since the lowest states are too close to rank with confidence. DFT often gives a metal weak moments that the real one lacks, so this one's may not be real.", "The moments vanish in a run with spin–orbit coupling, so the magnetic order that is given may exist only without it."]}, "run_times": {"this_property": ["Our DFT code, r²SCAN single point with density of states, 3 runs (4 atoms, 18×18×18 k-mesh for the density of states, spin-polarised): from 52 s (10×10×10 k-mesh) to 1.7 min (15×15×15 k-mesh) on 4 vCPUs, summing to 3.7 min."]}}